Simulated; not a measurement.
{"formula": "C10H6Cl2N2O2", "space_group": "P2_1/c", "property": "band gap", "method": {"name": "HSE06, without phonons or spin–orbit coupling, but for the values that name the coupling", "program": "dft", "known_error": ""}, "notes": ["HSE06's band edges were sought on its k-mesh, at points where the ground state's bands lie at or near their edges, and where its own levels pointed to a narrower gap. So a place that symmetry doesn't fix is usually taken from those bands, and is only rough.", "Coordinates of k are in the reciprocal axes of the conventional cell."], "values": {"band_gap_eV": 3.43, "gap_type": "indirect", "valence_top_at": "zone-boundary point k = (0.5, 0.5, −0.5)", "conduction_bottom_at": "zone-boundary point k = (0.5, 0, 0)", "least_direct_gap_eV": 3.98, "least_direct_gap_at": "near k = (0.49, 0.36, 0.01)", "band_gap_with_spin_orbit_eV": 3.43}, "structure": {"cell": {"a": 7.307, "b": 4.299, "c": 17.204, "beta": 113.64}, "sites": [["C", "4e", 0.0141, 0.098, 0.078], ["C", "4e", 0.1381, 0.7, 0.4986], ["C", "4e", 0.1602, 0.6119, 0.5789], ["C", "4e", 0.1699, 0.5873, 0.8908], ["C", "4e", 0.2682, 0.108, 0.3487], ["H", "4e", 0.1598, 0.2138, 0.2911], ["H", "4e", 0.2766, 0.6966, 0.6367], ["H", "4e", 0.3651, 0.2194, 0.8918], ["O", "4e", 0.2565, 0.5989, 0.9775], ["N", "4e", 0.0127, 0.7413, 0.3552], ["Cl", "4e", 0.4255, 0.6326, 0.8142]], "relaxed_in": "r²SCAN+rVV10", "starting_structure": "a measured one from the Crystallography Open Database"}, "ground_state": {"method": "r²SCAN+rVV10", "program": "dft", "energy_above_hull_meV_per_atom": 312, "band_gap_eV": 2.75, "magnetic_order": "none"}, "notes_on_the_results": {"notes": ["Spin–orbit coupling doesn't change the gap in r²SCAN on this structure, and so is taken not to change HSE06's."]}, "run_times": {"this_property": ["HSE06 single point with band energies (44 atoms, 24 k-points, bands at 5 k-points): 29 s on 32 vCPUs (AMD EPYC).", "r²SCAN single point, 2 runs (44 atoms): 7 s (24 k-points) and 9 s (84 k-points) on 16 vCPUs (AMD EPYC).", "r²SCAN single point with band energies, 3 runs (44 atoms, 24 k-points): from 11 s (bands at 25 k-points) to 13 s (bands at 57 k-points) on 16 vCPUs (AMD EPYC), summing to 36 s.", "r²SCAN+SOC single point with band energies (44 atoms, 24 k-points, with a search for the band edges over many further k-points): 13 s on 16 vCPUs (AMD EPYC).", "Together these used 33 vCPU-minutes.", "Of these, the runs added for a study of the band edges with spin–orbit coupling (methods run: r²SCAN, r²SCAN+SOC) used 17 vCPU-minutes.", "A calculation may also rest on runs that weren't added for it."]}}